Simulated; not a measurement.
{"formula": "RbNaZnBr4", "space_group": "P2_1/m", "property": "spin–orbit splittings at the band edges", "method": {"name": "r²SCAN with spin–orbit coupling", "program": "dft", "known_error": "In our tests on 11 semiconductors with no atom heavier than tellurium, r²SCAN's split-off energies were typically 5% under the measured ones (in Carrier and Wei, arXiv:cond-mat/0403409), while its gaps are usually too narrow, and its spin splittings have had only one test against measurement (Sakano et al., arXiv:1205.3005)."}, "notes": ["The bands, and so the gap, were made self-consistent with spin–orbit coupling, with no atom moved.", "The crystal has an inversion, which with time reversal keeps every level twofold, so no band's spins are split.", "The remaining notes are on the crystal's structure and ground state.", "The gap of a halide in r²SCAN+rVV10 is typically 25 to 35% too narrow, by our tests."], "structure": {"cell": {"a": 6.887, "b": 7.321, "c": 9.049, "beta": 108.11}, "sites": [["Rb", "2e", 0.2406, 0.25, 0.0578], ["Na", "2e", 0.2249, 0.25, 0.556], ["Zn", "2e", 0.7813, 0.25, 0.6764], ["Br", "2e", 0.5531, 0.25, 0.4187], ["Br", "2e", 0.6002, 0.25, 0.8648], ["Br", "4f", 0.0147, -0.005, 0.722]], "relaxed_in": "r²SCAN+rVV10", "starting_structure": "a calculated one from the Alexandria database"}, "values": {"r²SCAN_gap_without_the_coupling_eV": 4.3, "r²SCAN_gap_with_the_coupling_eV": 4.22, "valence_top_at": "Γ", "conduction_bottom_at": "Γ", "valence_spin_splitting_meV": 0, "valence_spin_splitting_coefficient_α_eV_Å": 0, "conduction_spin_splitting_meV": 0, "conduction_spin_splitting_coefficient_α_eV_Å": 0}, "ground_state": {"method": "r²SCAN+rVV10", "program": "dft", "energy_above_hull_meV_per_atom": 14, "magnetic_order": "none"}, "notes_on_the_results": {"notes": ["Without the coupling, neither edge is a threefold level that lies clear of the other bands, so no split-off energy is given."]}, "run_times": {"this_property": ["r²SCAN single point, 2 runs (14 atoms): 15 s (24 k-points) and 30 s (90 k-points) on 4 vCPUs (Intel Xeon).", "r²SCAN single point with band energies (14 atoms, 24 k-points, bands at 75 k-points): 13 s on 16 vCPUs (Intel Xeon).", "r²SCAN single point with band energies (14 atoms, 24 k-points, bands at 5 k-points): 23 s on 4 vCPUs (Intel Xeon).", "r²SCAN+SOC single point with band energies (14 atoms, 24 k-points, with a search for the band edges over many further k-points): 16 s on 16 vCPUs (Intel Xeon).", "Together these used 12 vCPU-minutes."]}}